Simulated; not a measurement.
{"material": "amorphous W₆₇N₂₈P₅", "nominal_atomic_percent": {"N": 28.0, "P": 5.0, "W": 67.0}, "how_its_cells_were_made": "The learned potential PET-MAD-S 1.6 cooled 6 melts of about 100 atoms (starting temperature 4000 to 4400 K) at 88 to 97 K/ps, with its pressure corrected to DFT's, to 45% of their starting temperature, and then to 300 K in a few ps. VASP, in r²SCAN at one k-point, without spin, then relaxed each glass's atoms and volume at 0 K. Springs keep nitrogen atoms from pairing while a cell is hot, so a real melt might lose that nitrogen as gas. So fast a quench leaves more disorder than a real glass has, and the composition may really crystallise or unmix.", "cell": "Number 4 of 5. One cell's values scatter about the glass's.", "atoms_in_the_cell": {"N": 27, "P": 5, "W": 65}, "structure": {"method": "A learned potential's quench, relaxed in r²SCAN by VASP.", "cubic_cell_side_angstrom": 11.137, "positions_angstrom": {"N": [[8.88, 5.67, 3.38], [1.68, 5.95, 4.25], [7.31, 6.64, 5.44], [3.02, 0.89, 8.24], [8.48, 9.21, 7.95], [8.18, 1.75, 2.02], [6.76, 2.94, 10.3], [5.97, 0.6, 7.89], [7.73, 2.31, 7.18], [1.98, 4.0, 1.59], [3.89, 4.76, 4.7], [4.56, 7.19, 6.35], [4.26, 8.66, 4.29], [6.08, 2.86, 4.56], [6.21, 6.45, 9.41], [2.1, 10.0, 1.55], [7.01, 8.49, 3.41], [1.61, 4.59, 7.47], [9.21, 1.08, 10.35], [10.5, 7.55, 6.89], [8.03, 4.61, 1.13], [0.88, 0.84, 0.23], [5.89, 9.4, 8.71], [4.35, 4.45, 8.25], [8.83, 5.44, 7.5], [5.63, 10.77, 3.03], [6.52, 0.33, 10.55]], "P": [[9.88, 10.11, 1.64], [4.52, 2.41, 1.87], [2.65, 1.01, 3.86], [4.13, 6.39, 2.12], [1.26, 9.79, 5.78]], "W": [[0.6, 0.8, 5.25], [7.66, 1.29, 8.9], [10.59, 3.13, 5.22], [5.16, 7.63, 8.18], [6.65, 1.43, 3.18], [2.92, 5.75, 8.69], [1.72, 5.9, 2.21], [0.91, 2.85, 3.08], [0.76, 7.49, 5.31], [8.71, 3.42, 10.45], [2.93, 0.11, 10.08], [0.82, 2.61, 7.39], [10.95, 5.53, 6.91], [10.88, 5.45, 3.95], [0.47, 8.01, 8.54], [0.89, 6.73, 10.81], [0.66, 4.44, 9.37], [0.81, 9.87, 10.83], [0.09, 4.06, 0.76], [0.15, 8.13, 2.1], [9.75, 8.23, 10.9], [2.08, 4.38, 5.53], [8.65, 5.12, 5.36], [5.03, 7.07, 11.07], [7.5, 10.35, 4.37], [2.88, 8.51, 9.47], [7.48, 6.03, 11.08], [5.05, 8.78, 2.35], [1.11, 10.78, 7.97], [3.47, 6.75, 4.66], [7.92, 2.71, 5.27], [3.13, 5.06, 0.06], [9.52, 0.98, 6.89], [4.35, 10.46, 7.84], [2.79, 8.16, 0.99], [3.85, 11.12, 1.76], [2.84, 8.36, 6.86], [9.96, 9.46, 6.48], [6.05, 8.11, 5.3], [8.35, 7.37, 7.01], [7.48, 8.23, 9.47], [9.68, 6.11, 1.5], [5.45, 4.49, 9.81], [9.65, 10.41, 9.16], [8.95, 3.67, 2.62], [10.44, 9.8, 4.0], [9.35, 3.43, 7.85], [3.29, 2.83, 9.23], [4.17, 2.96, 4.29], [7.42, 8.28, 1.38], [0.86, 0.33, 2.24], [2.32, 9.36, 3.58], [3.07, 1.5, 6.28], [8.82, 7.68, 3.99], [9.98, 1.65, 1.1], [4.53, 10.68, 4.73], [7.0, 10.11, 6.93], [9.46, 1.12, 3.65], [5.2, 9.91, 10.68], [2.39, 2.26, 0.54], [9.53, 5.82, 9.42], [0.01, 1.61, 9.69], [8.04, 10.45, 0.1], [5.21, 1.81, 10.83], [5.72, 1.4, 6.11]]}}, "density": {"method": "The volume that VASP's r²SCAN gave after the learned potential's quench.", "known_error": "Against 31 measured amorphous metals it was 3% high on average, and its root-mean-square error in a change was 9%.", "g_per_cm3": 15.0}, "resistivity": {"method": "Calculated by the Kubo–Greenwood formula, in r²SCAN without spin, by our plane-wave PAW DFT code, at 500 eV on a shifted 3×3×3 mesh. The formula's delta function is broadened to a half-width of 0.1 eV at 1/e of its height. The conductivity is averaged over the axes. The structure is VASP's relaxed one, with no thermal motion, so the temperature enters only by the Fermi function. Spin–orbit coupling, localisation beyond the cell, and a real sample's impurities, voids and surfaces are left out.", "known_error": "It narrowly missed our bar on 93 measured amorphous metals with under 40% of Mn, Fe and Co. It was about 10% low on average, and the root-mean-square error of the logarithm was 26% (32% among films), against 53% for one constant. By a split made afterwards, the 71 that are based on transition metals give 21% against 28%, with 83% of clearly different pairs in the right order, where our bar is 85%. All ten that measure over 300 µΩ cm came out at 0.4 to 0.7 of that. Only one of the 93 held nitrogen, and none was a boride or phosphide of an early transition metal.", "cautions": ["Some of these results are doubtful; see the notes after them."], "at_300_k_microohm_cm": 222.0, "at_other_broadenings_microohm_cm": {"0.05 eV": 235.0, "0.2 eV": 212.0, "0.4 eV": 199.0}, "notes_on_the_results": {"cautions": ["In this cell, the program found no broadening at which the conductivity is level at 300 K.", "The ten checked alloys that were calculated at over 200 µΩ cm came out at 0.5 to 1.4 of their measured values, and mostly too low."]}}, "density_of_states": {"method": "Our sums over the same levels, in r²SCAN without spin, by our plane-wave PAW DFT code, each broadened by exp(−x²/s²) with s = 0.15 eV, and counting both spins.", "known_error": "It wasn't checked against measurements. A measured Sommerfeld coefficient is larger than the bare one, by the electrons' coupling to vibrations and spins.", "at_the_fermi_level_per_ev_and_atom": 0.45}, "run_times": ["r²SCAN ground state and Kubo–Greenwood sums in our DFT code (97 atoms): 235 s on 16 vCPUs (AMD EPYC)."]}